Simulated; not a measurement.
{"formula": "CaMn3Sn4O12", "space_group": "Im-3", "property": "refractive index and optical absorption", "method": {"name": "r²SCAN+U by independent particles, moved to HSE06's gap, without excitons, local fields, phonons or spin–orbit coupling", "program": "dft", "known_error": "We have no test on magnets, and in our tests on 54 other crystals with direct gaps over 1.2 eV, it missed the refractive index measured below the gap by 3% on average."}, "notes": ["In a magnet one shift for all transitions is crude, and those within an ion's own shell, which colour many such crystals, are missing. Its magnetic order, with its orbitals, has less symmetry than the given structure, and so adds to any difference between polarisations. Domains, or warmth, would average that part out.", "The onsets share the error of HSE06's gap. In our tests on eight chalcogenides of divalent manganese, HSE06 missed the measured gap by 0.3 eV on average, and was about 1 eV too narrow in the one oxide.", "The remaining notes are on the crystal's structure and ground state.", "In our tests on oxides of divalent Mn or Ni, the gap in r²SCAN with a U was mostly too narrow, by up to 1.8 eV.", "r²SCAN+U can choose the wrong magnetic order, or give one to a crystal that really has none."], "caution": "Some of these results are doubtful; see the notes after them.", "values": {"refractive_index_at_long_wavelengths": 1.99, "electronic_permittivity": 3.95, "refractive_index_at_589_nm": 2.05, "abbe_number": null, "onset_of_direct_absorption_at_1_per_μm_eV": 2.73, "onset_above_band_gap_eV": 0.9, "onset_of_direct_absorption_at_10_per_μm_eV": 4.49, "direct_absorption_at_589_nm_per_μm": 0.26, "efficiency_of_an_ideal_solar_cell_0.5_μm_thick_by_direct_absorption_percent": 9.8}, "structure": {"cell": {"a": 7.808}, "sites": [["Ca", "2a", 0, 0, 0], ["Mn", "6b", 0, 0.5, 0.5], ["Sn", "8c", 0.25, 0.25, 0.25], ["O", "24g", 0, 0.1836, 0.2998]], "relaxed_in": "r²SCAN+U (U = 1.7 eV on Mn)", "starting_structure": "a calculated one from the Open Quantum Materials Database"}, "ground_state": {"method": "r²SCAN+U", "program": "dft", "energy_above_hull_meV_per_atom": 49, "magnetic_order": "antiferromagnetic"}, "notes_on_the_results": {"notes": ["Every transition is moved up by 0.88 eV, which makes the least direct gap 1.86 eV, as in HSE06. The band gap in HSE06 is 1.83 eV, and without phonons nothing is absorbed between the two.", "The transition across r²SCAN+U's least direct gap is forbidden or nearly so: its Kane energy 2|p|²/m is under 0.01 eV. The first transition at that point whose mean Kane energy is 1 eV or more lies 2.33 eV higher.", "Direct absorption that is under 1 per μm, but can still matter in a thick piece, begins at the least direct gap of 1.86 eV.", "The polarisations' onsets lie close together: their spread, from where one reaches 1 per μm to where all do, is 0.07 eV.", "Up to 9 eV, the mean ε₂, smoothed by 0.1 eV, has a peak of 5.3 at 8.6 eV.", "Light of 589 nm lies above the direct gap, so the index there is the real part of a complex one, which we haven't tested and which can change fast with the wavelength. The mean index rises by 0.0335 from 656 to 486 nm, for an Abbe number of 31.4, which doesn't count, since the crystal absorbs at or near those wavelengths.", "Sunlight (AM1.5G) offers 18.7 mA/cm² above the band gap of 1.83 eV, of which a film 500 nm thick on a mirror, with no reflection at its front, absorbs 7.1. With only the radiative loss of a perfect absorber with that gap, a film's efficiency would be 9.8%."]}, "run_times": {"this_property": ["HSE06 single point with band energies (40 atoms, 3×3×3 k-mesh, bands at 9 k-points, spin-polarised): 75 s on 32 vCPUs (AMD EPYC).", "r²SCAN+U single point with independent-particle optics (40 atoms, 108 k-points, 331 bands, k·p interpolation between the k-points, spin-polarised): 3.1 min on 16 vCPUs (AMD EPYC).", "r²SCAN+U single point with independent-particle optics (40 atoms, 108 k-points, 1 k-point for the optics, 90 empty bands, spin-polarised): 76 s on 16 vCPUs (AMD EPYC).", "Together these used 1.8 vCPU-hours."]}}